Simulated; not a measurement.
{"defect": "a vacancy of O", "place": "0.4 Å into the amorphous SiO₂ from interface 1, 4H-SiC(1-100) under SiO₂", "stack": "SiO₂ on 4H-SiC(1-100)", "series": ["the O vacancy in a stack of SiO₂ on 4H-SiC(1-100), by its depth at interface 1, 4H-SiC(1-100) under SiO₂"], "model": "The clean cell has 265 atoms and is 12.3 × 10.1 Å in the plane. It repeats 13 Å of 4H-SiC and 12 Å of amorphous SiO₂, with no vacuum. In the plane the 4H-SiC has r²SCAN's lattice constant (a = 3.078 Å). The film is one small, fully bonded network of about 2.2 g/cm³, which stands in for the glass. Interface 1 has seven Si–O, four C–Si and three C–O bonds to the film. Interface 2 has seven Si–O, five C–Si and two C–O bonds to the film. The cell is one of 48 networks that were annealed by switching bonds under a model of springs, with four H atoms on chosen sorts of site. The learned potential PET-MAD relaxed the lowest, and r²SCAN chose among eight for a low energy, a clean gap, a small field in the channel and a usual density. The cell was aged until 47 anneals and pushes with PET-MAD proposed nothing that r²SCAN put 0.01 eV lower. r²SCAN then relaxed its atoms and its period. A real interface has many local structures, and this is only one.", "method": "Plane-wave PAW DFT in our DFT code, with waves that fade out about a cutoff of 510 eV and end at 561, the one k-point (¼, ¼, ¼) and 0.01 eV of Gaussian smearing. The meta-GGA r²SCAN and the screened hybrid HSE06 each relaxed all the atoms, at a fixed lattice. The learned potential PET-MAD, which knows no charge, relaxed 48 starts near this site and proposed 15 forms. Rough neutral single points, and then the relaxed states' orbitals, suggested which charges could be stable with the Fermi level between about -1.6 and 4.7 eV on HSE06's scale below. No charge past ±4 was tried, nor past ±2 in a cell that differs from the clean one only by an O atom or an added H. r²SCAN relaxed the likeliest forms, and some that were built by rule, with the charge +2, +1, 0, −1 or −2. In each charge that it held, it also relaxed any new form among the lowest two that another learned potential found from those forms and 32 or more distortions. That search had two rounds, whose starts and forms are counted together, repeats included. The second had more and other distortions, and handed up to twice as many forms to r²SCAN. HSE06 relaxed the lowest of them and further starts, with the charge +2, +1, 0, −1 or −2. Each charge's lowest state was then solved again, in every functional, with a free spin and a search for lower electronic states. A charge counts only if it stays at the defect. Its periodic images are removed by this study's own solution of Komsa and Pasquarello's model, with a Gaussian charge and a fitted dipole between layers of calculated permittivity, lined up at the far atoms. As a check, HSE06 relaxed each state again in a cell of twice the area, without that search. A layer's band edges are calculated apart, in the same functional on a k-mesh, and lined up by the potential at its inner atoms. They are the bulk material's, and lack a thin layer's confinement, though a monolayer's are those of the lone sheet. A crystal's have r²SCAN's shift from spin–orbit coupling, which nothing else has, and a glass's lie in the tails of its bands. No energy has vibrations or temperature.", "known_errors": "Against 10 measured levels of dangling bonds at Si and SiC under SiO₂, HSE06 was 0.58 eV off on average (28% of the gap). That failed our check, as it did no better between like cases than predicting no change. On Si its +1/0 levels were on average 0.31 eV too low (28%), and its 0/−1 levels 0.13 eV too high (12%). On SiC those of a C adatom over a second-layer C, which may not be the measured centre, were 2.01 eV too high (62%). On the hollow site, which was tried afterwards, its +1/0 level was 0.43 eV too low (13%), and its 0/−1 level 0.92 eV too high (28%). Against 46 measured levels of main-group defects in bulk crystals, placed in the middle of such stacks' channels, HSE06 gave a value for 43, and was 0.13 eV off on average (7% of the gap). That missed our marks, but beat predicting no change between like cases. Against 24 measured levels of transition metals placed likewise, HSE06 was 0.18 eV off on average (13% of the gap). That passed our check. Against 9 measured levels in insulators, which are less surely assigned, HSE06 gave a value for 7, and was 0.54 eV off on average (8% of the insulator's calculated gap), mostly too low. That missed our marks, but beat predicting no change between like cases. Against 36 measured valence offsets at insulators, HSE06 was 0.73 eV off on average (36% of their size), mostly too low. That missed our marks, but beat predicting no change between like cases. HSE06's isotropic hyperfine couplings were a median of 22% from 9 measured ones. That missed our marks, but beat predicting no change between like cases. A 4×4 k-mesh moved r²SCAN's formation energies of seven defects by up to 0.03 eV (about 1%) in a stack on Si that is 12 Å wide, and a Si vacancy's by 0.18 eV (about 5%) in one of 11 Å. The search for forms had one round unless the method says two, and it can miss a lower one, above all in a glass. After one round, a harder search put some charge over 0.1 eV lower in r²SCAN in 18 of 70 random defects, by 0.55 eV on average (19% of those formation energies) and up to 1.3. After two, a third round did so in 8 of 50 others, by 0.47 eV on average (23% of those formation energies) and up to 1.0. A state with fewer than two unpaired electrons had our DFT code's light search for lower electronic states, and its standard one lowered none of 180 such states. In 139 defects, VASP's r²SCAN levels on the same structures differed by 0.02 eV on average (0.8% of the first layer's HSE06 gap).", "notes": ["In HSE06's charge −1 and −2 the defect's rebonding has left C159 short of a bond, about 7 Å away and 0.4 Å into the 4H-SiC from interface 1, 4H-SiC(1-100) under SiO₂. A carrier on such an atom counts as staying at the defect, but the place given and the model of the images don't follow it there. ", "In HSE06's charge −1 and −2 one of the interface's own C–O bonds has broken (C159–O225), which takes up to two electrons. A level that breaks it may be the stack's own, and not the defect's.", "The defect may have further levels in its own layer's wider gap, since a charge whose orbital lies in the bands of 4H-SiC can't be kept on it here.", "At a level outside the gap of 4H-SiC, one of the two charges would in time give its carrier to those bands. It stays at the defect here, since this thin cell's gap is wider or its own atoms hold it."], "conventions": "Edges, levels and orbitals count from each functional's own valence edge of 4H-SiC, where that layer comes nearest to the defect. A formation energy has the Fermi level there, and exchanges atoms with O₂ molecules. Atoms keep their numbers in the clean stack. The near atoms' places count from the defect's centre, with z across the layers. Each is at its periodic image nearest that, so a bond may cross the cell's edge. An IAO charge is an atom's charge in our DFT code's intrinsic atomic orbitals. A distortion includes any shift of whole layers against each other, which so small a cell can exaggerate.", "the_site_in_the_clean_stack_in_HSE06": {"atoms": [{"atom": "O228", "bonds_angstrom": ["Si 1.631", "Si 1.639"], "bond_angles_degrees": [124.3], "iao_charge": -0.9}], "distances_between_its_neighbours_angstrom": [2.89]}, "band_edges_eV": {"HSE06": {"4H-SiC": {"valence": 0.0, "conduction": 3.13}, "amorphous SiO₂": {"valence": -2.16, "conduction": 5.31}}, "HISS": {"4H-SiC": {"valence": 0.0, "conduction": 3.67}, "amorphous SiO₂": {"valence": -2.49, "conduction": 6.05}}, "TASK": {"4H-SiC": {"valence": 0.0, "conduction": 2.96}, "amorphous SiO₂": {"valence": -1.97, "conduction": 6.53}}, "r²SCAN": {"4H-SiC": {"valence": 0.0, "conduction": 2.6}, "amorphous SiO₂": {"valence": -1.74, "conduction": 4.63}}, "G₀W₀ from HSE06, in the bulk crystal, on HSE06's scale, with no like correction to the defect's levels": {"known_error": "G₀W₀'s edges aren't shown to be better than the hybrids'. It has no vertex terms or vibrations, its gap of Si is 1.41 eV, or 26% over the 1.12 measured at room temperature, and a start from r²SCAN made seven crystals' gaps 6 to 15% narrower.", "4H-SiC": {"valence": -0.68, "conduction": 3.01}}}, "lowest held charges as the Fermi level rises through the gap of 4H-SiC": {"HSE06": ["+2", "0", "−1"], "HISS": ["+2", "0", "−1"], "TASK": ["0", "−1"], "r²SCAN": ["0", "−1"]}, "charge_transition_levels": [{"charges": "+2/+1", "eV": {"HSE06": 0.64, "HISS": 0.98, "TASK": 0.09, "r²SCAN": 0.19}, "against 4H-SiC": {"in the gap": ["HSE06", "HISS", "TASK", "r²SCAN"]}, "in_HSE06": {"both_charges_can_be_the_lowest": false, "mass_weighted_distortion_angstrom_root_u": 11.0, "note": "The two charges differ in their bonds, so the distortion and any relaxation energy include that rebonding, which may have a barrier.", "from the edges of 4H-SiC, eV": {"over_valence": 0.64, "under_conduction": 2.49}, "from the edges of amorphous SiO₂, eV": {"over_valence": 2.8, "under_conduction": 4.67}, "at the fixed atoms of charge +2": {"vertical_level_eV": 2.04, "relaxation_energy_eV": 1.4}, "eV in a cell of twice the area": 0.66}}, {"charges": "+2/0", "eV": {"HSE06": 0.38, "HISS": 0.7, "TASK": -0.1, "r²SCAN": 0.0}, "against 4H-SiC": {"in the gap": ["HSE06", "HISS", "r²SCAN"], "under the valence edge": ["TASK"]}, "in_HSE06": {"both_charges_can_be_the_lowest": true, "mass_weighted_distortion_angstrom_root_u": 12.6, "note": "The two charges differ in their bonds, so the distortion and any relaxation energy include that rebonding, which may have a barrier.", "from the edges of 4H-SiC, eV": {"over_valence": 0.38, "under_conduction": 2.75}, "from the edges of amorphous SiO₂, eV": {"over_valence": 2.54, "under_conduction": 4.93}, "eV in a cell of twice the area": 0.39}}, {"charges": "+1/0", "eV": {"HSE06": 0.12, "HISS": 0.42, "TASK": -0.29, "r²SCAN": -0.2}, "against 4H-SiC": {"in the gap": ["HSE06", "HISS"], "under the valence edge": ["TASK", "r²SCAN"]}, "in_HSE06": {"both_charges_can_be_the_lowest": false, "mass_weighted_distortion_angstrom_root_u": 2.5, "note": "The two charges differ in their bonds, so the distortion and any relaxation energy include that rebonding, which may have a barrier.", "from the edges of 4H-SiC, eV": {"over_valence": 0.12, "under_conduction": 3.02}, "from the edges of amorphous SiO₂, eV": {"over_valence": 2.28, "under_conduction": 5.2}, "at the fixed atoms of charge +1": {"vertical_level_eV": 1.32, "relaxation_energy_eV": 1.21}, "eV in a cell of twice the area": 0.11}}, {"charges": "0/−1", "eV": {"HSE06": 2.73, "HISS": 2.94, "TASK": 2.42, "r²SCAN": 2.09}, "against 4H-SiC": {"in the gap": ["HSE06", "HISS", "TASK", "r²SCAN"]}, "in_HSE06": {"both_charges_can_be_the_lowest": true, "mass_weighted_distortion_angstrom_root_u": 13.0, "note": "The two charges differ in their bonds, so the distortion and any relaxation energy include that rebonding, which may have a barrier.", "from the edges of 4H-SiC, eV": {"over_valence": 2.73, "under_conduction": 0.4}, "from the edges of amorphous SiO₂, eV": {"over_valence": 4.89, "under_conduction": 2.58}, "eV in a cell of twice the area": 2.79}}, {"charges": "−1/−2", "eV": {"HSE06": 3.24, "HISS": 3.76, "TASK": 3.08, "r²SCAN": 2.84}, "against 4H-SiC": {"over the conduction edge": ["HSE06", "HISS", "TASK", "r²SCAN"]}, "in_HSE06": {"both_charges_can_be_the_lowest": true, "mass_weighted_distortion_angstrom_root_u": 1.7, "from the edges of 4H-SiC, eV": {"over_valence": 3.24, "under_conduction": -0.11}, "from the edges of amorphous SiO₂, eV": {"over_valence": 5.4, "under_conduction": 2.07}, "at the fixed atoms of charge −1": {"vertical_level_eV": 3.79}, "at the fixed atoms of charge −2": {"vertical_level_eV": 2.46, "relaxation_energy_eV": 0.78}, "eV in a cell of twice the area": 3.24}}], "U = E(q+1) + E(q−1) − 2E(q), in eV, by q": {"+1": {"HSE06": -0.53, "HISS": -0.57, "TASK": -0.38, "r²SCAN": -0.38}, "0": {"HSE06": 2.62, "HISS": 2.53, "TASK": 2.71, "r²SCAN": 2.28}, "−1": {"HSE06": 0.51, "HISS": 0.81, "TASK": 0.67, "r²SCAN": 0.76}}, "charge_states": [{"charge": "+2", "formation_energy_eV": {"HSE06": 4.53, "HISS": 4.31, "r²SCAN": 5.5}, "in_HSE06": {"net_spin_moment_mu_B": 0, "atoms": [{"atom": "Si173", "bonds_angstrom": {"O231": 1.61, "O249": 1.62, "O200": 1.68, "C138": 1.902}, "bond_angles_degrees": [102.3, 103.4, 106.0, 114.1, 114.9, 115.7], "iao_charge": 1.63, "iao_charge_in_the_clean_stack": 1.66}, {"atom": "Si139", "bonds_angstrom": {"C140": 1.804, "C136": 1.809, "C130": 1.813}, "bond_angles_degrees": [116.9, 118.9, 118.9], "iao_charge": 1.18, "iao_charge_in_the_clean_stack": 1.28}, {"atom": "Si180", "bonds_angstrom": {"O211": 1.579, "O230": 1.638, "C156": 1.774, "O225": 1.992}, "bond_angles_degrees": [94.9, 107.0, 110.2, 111.3, 116.1, 116.8], "iao_charge": 1.62, "iao_charge_in_the_clean_stack": 1.63}, {"atom": "O200", "bonds_angstrom": {"C155": 1.464, "Si173": 1.68}, "bond_angles_degrees": [119.0], "iao_charge": -0.66, "iao_charge_in_the_clean_stack": -0.66}], "distances_across_the_defect_angstrom": {"Si173–Si139": 4.15}, "new_bonds_angstrom": {"Si173–O200": 1.68, "Si180–O225": 1.99}, "broken_bonds_angstrom": {"Si180–O200": 3.74}, "largest_move_of_a_host_atom_angstrom": {"within 5 Å": 1.18, "beyond": 1.12}, "localised_orbitals": [{"eV": 1.78, "spin": "both", "filling": 0.0, "share_on_the_near_atoms": 0.66, "largest_shares": {"Si139": 0.41}}], "included_correction_for_periodic_images_eV": 0.49, "near_atoms_angstrom": {"Si139": [0.05, 0.78, -1.77], "O249": [1.79, -1.76, 0.87], "C136": [-1.52, 0.03, -2.24], "Si173": [0.54, -2.7, 0.44], "C130": [1.59, 0.01, -2.33], "O231": [-0.65, -2.36, 1.47], "O226": [0.29, 1.35, 2.54], "C140": [0.04, 2.55, -1.42], "C138": [0.07, -2.56, -1.4], "O251": [-1.42, 2.73, 1.03], "Si135": [-1.5, -1.88, -2.23], "O257": [1.79, 2.63, 0.92], "O209": [-3.29, 0.45, 0.2], "Si129": [1.56, -1.9, -2.38], "O215": [3.46, -0.14, -0.08], "Si151": [-3.1, 0.73, -1.42], "Si169": [3.21, -1.74, 0.12], "O200": [1.19, -4.24, 0.56], "O230": [4.37, -2.66, 0.87], "C155": [1.51, -4.98, -0.66], "Si180": [4.93, -4.19, 0.75], "O225": [-5.4, -4.19, 0.57], "C156": [4.64, -5.0, -0.8], "O211": [4.47, -4.95, 2.05]}}, "change of HSE06's formation energy in a cell of twice the area, eV": -0.01, "higher_forms_without_the_electronic_search": {"r²SCAN": [{"eV_higher": 0.29, "net_spin_moment_mu_B": 0}]}}, {"charge": "+1", "formation_energy_eV": {"HSE06": 5.18, "HISS": 5.29, "r²SCAN": 5.68}, "in_HSE06": {"net_spin_moment_mu_B": 1, "atoms": [{"atom": "Si173", "bonds_angstrom": {"O249": 1.587, "O231": 1.598, "C138": 1.854}, "bond_angles_degrees": [107.2, 112.2, 126.1], "iao_charge": 1.42, "iao_charge_in_the_clean_stack": 1.66}, {"atom": "Si139", "bonds_angstrom": {"C136": 1.849, "C140": 1.856, "C130": 1.858}, "bond_angles_degrees": [112.0, 112.5, 115.8], "iao_charge": 0.91, "iao_charge_in_the_clean_stack": 1.28}], "distances_across_the_defect_angstrom": {"Si173–Si139": 2.92}, "largest_move_of_a_host_atom_angstrom": {"within 5 Å": 0.2, "beyond": 0.1}, "hirshfeld_spins": {"Si173": 0.27, "Si139": 0.27, "C138": 0.06, "C136": 0.06}, "hyperfine_couplings_MHz": [{"atom": "Si173", "isotope": "Si-29", "isotropic": -124.3, "principal_values": [-176.2, -99.2, -97.6]}, {"atom": "Si139", "isotope": "Si-29", "isotropic": -56.6, "principal_values": [-115.6, -28.0, -26.4]}, {"atom": "C138", "isotope": "C-13", "isotropic": 24.9, "principal_values": [17.3, 17.6, 39.8]}, {"atom": "O249", "isotope": "O-17", "isotropic": -14.3, "principal_values": [-30.3, -6.5, -6.1]}], "localised_orbitals": [{"eV": 1.03, "spin": "down", "filling": 0.0, "share_on_the_near_atoms": 0.82, "largest_shares": {"Si139": 0.28, "Si173": 0.23, "C138": 0.06, "C136": 0.06}}, {"eV": 3.2, "spin": "up", "filling": 0.0, "share_on_the_near_atoms": 0.47, "largest_shares": {"Si139": 0.15, "Si173": 0.12, "Si121": 0.04, "C140": 0.04}}], "included_correction_for_periodic_images_eV": 0.13, "near_atoms_angstrom": {"Si173": [0.13, -1.66, 0.23], "Si139": [0.05, 0.64, -1.57], "O249": [1.61, -1.68, 0.8], "O231": [-0.86, -1.89, 1.46], "C136": [-1.53, 0.01, -2.29], "C130": [1.61, 0.0, -2.36], "C140": [0.06, 2.49, -1.4], "C138": [0.02, -2.48, -1.43], "O226": [0.3, 1.42, 2.6], "O251": [-1.44, 2.68, 1.03], "O209": [-3.26, 0.46, 0.19], "O257": [1.81, 2.6, 0.91], "Si135": [-1.55, -1.88, -2.32], "O215": [3.41, -0.15, -0.1], "Si129": [1.57, -1.89, -2.42], "Si151": [-3.08, 0.71, -1.44], "Si169": [3.08, -1.73, 0.1]}}, "change of HSE06's formation energy in a cell of twice the area, eV": 0.0, "higher_forms_without_the_electronic_search": {"r²SCAN": [{"eV_higher": 0.6, "net_spin_moment_mu_B": 1, "new_bonds_angstrom": {"Si173–O200": 1.69, "Si180–O225": 1.95}, "broken_bonds_angstrom": {"Si180–O200": 3.76}}]}}, {"charge": "0", "formation_energy_eV": {"HSE06": 5.29, "HISS": 5.71, "r²SCAN": 5.49}, "in_HSE06": {"net_spin_moment_mu_B": 0, "atoms": [{"atom": "Si173", "bonds_angstrom": {"O249": 1.622, "O231": 1.639, "C138": 1.917, "Si139": 2.473}, "bond_angles_degrees": [85.3, 101.2, 105.2, 114.6, 119.8, 129.0], "iao_charge": 1.25, "iao_charge_in_the_clean_stack": 1.66}, {"atom": "Si139", "bonds_angstrom": {"C136": 1.897, "C130": 1.914, "C140": 1.921, "Si173": 2.473}, "bond_angles_degrees": [94.3, 96.5, 106.2, 106.5, 110.8, 140.7], "iao_charge": 0.72, "iao_charge_in_the_clean_stack": 1.28}], "distances_across_the_defect_angstrom": {"Si173–Si139": 2.47}, "new_bonds_angstrom": {"Si139–Si173": 2.47}, "largest_move_of_a_host_atom_angstrom": {"within 5 Å": 0.32, "beyond": 0.21}, "included_correction_for_periodic_images_eV": 0.0, "near_atoms_angstrom": {"Si173": [0.13, -1.38, 0.16], "Si139": [0.05, 0.53, -1.39], "O231": [-0.84, -1.71, 1.45], "O249": [1.59, -1.69, 0.79], "C136": [-1.53, 0.01, -2.3], "C140": [0.05, 2.46, -1.39], "C138": [0.01, -2.47, -1.41], "C130": [1.6, -0.01, -2.37], "O226": [0.3, 1.46, 2.64], "O251": [-1.45, 2.68, 1.04], "O209": [-3.26, 0.45, 0.19], "O257": [1.82, 2.62, 0.92], "Si135": [-1.54, -1.88, -2.31], "O215": [3.42, -0.17, -0.1], "Si129": [1.55, -1.9, -2.41], "Si151": [-3.07, 0.7, -1.45], "Si169": [3.05, -1.74, 0.11]}}, "change of HSE06's formation energy in a cell of twice the area, eV": 0.0, "higher_forms_without_the_electronic_search": {"r²SCAN": [{"eV_higher": 0.57, "net_spin_moment_mu_B": 0, "new_bonds_angstrom": {"Si173–O200": 1.68, "Si180–O225": 1.62}, "broken_bonds_angstrom": {"C159–O225": 2.64, "Si180–O200": 3.63}}, {"eV_higher": 2.35, "net_spin_moment_mu_B": 0, "new_bonds_angstrom": {"Si118–Si139": 2.44, "C136–Si173": 1.97}, "broken_bonds_angstrom": {"Si118–C136": 3.3}}]}}, {"charge": "−1", "formation_energy_eV": {"HSE06": 8.02, "HISS": 8.65, "r²SCAN": 7.57}, "in_HSE06": {"net_spin_moment_mu_B": 1, "atoms": [{"atom": "Si173", "bonds_angstrom": {"O249": 1.614, "O231": 1.622, "O200": 1.681, "C138": 1.88}, "bond_angles_degrees": [103.5, 103.6, 104.6, 113.6, 113.8, 117.1], "iao_charge": 1.62, "iao_charge_in_the_clean_stack": 1.66}, {"atom": "Si139", "bonds_angstrom": {"C140": 1.881, "C136": 1.889, "C130": 1.892}, "bond_angles_degrees": [110.9, 111.0, 111.6], "iao_charge": 0.75, "iao_charge_in_the_clean_stack": 1.28}, {"atom": "C159", "bonds_angstrom": {"Si157": 1.756, "Si149": 1.765, "Si142": 1.783}, "bond_angles_degrees": [111.6, 113.1, 114.7], "iao_charge": -1.23, "iao_charge_in_the_clean_stack": -0.61}, {"atom": "O225", "bonds_angstrom": {"Si180": 1.614, "Si192": 1.663}, "bond_angles_degrees": [115.5], "iao_charge": -0.91, "iao_charge_in_the_clean_stack": -0.65}, {"atom": "Si180", "bonds_angstrom": {"O211": 1.613, "O225": 1.614, "O230": 1.666, "C156": 1.818}, "bond_angles_degrees": [103.3, 104.1, 106.4, 112.3, 112.9, 117.7], "iao_charge": 1.63, "iao_charge_in_the_clean_stack": 1.63}, {"atom": "O200", "bonds_angstrom": {"C155": 1.472, "Si173": 1.681}, "bond_angles_degrees": [119.0], "iao_charge": -0.67, "iao_charge_in_the_clean_stack": -0.66}], "distances_across_the_defect_angstrom": {"Si173–Si139": 3.87}, "new_bonds_angstrom": {"Si173–O200": 1.68, "Si180–O225": 1.61}, "broken_bonds_angstrom": {"C159–O225": 2.63, "Si180–O200": 3.65}, "largest_move_of_a_host_atom_angstrom": {"within 5 Å": 1.15, "beyond": 1.18}, "hirshfeld_spins": {"Si139": 0.57}, "hyperfine_couplings_MHz": [{"atom": "Si139", "isotope": "Si-29", "isotropic": -578.5, "principal_values": [-718.7, -508.4, -508.3]}, {"atom": "Si118", "isotope": "Si-29", "isotropic": -36.1, "principal_values": [-41.9, -33.6, -32.8]}, {"atom": "Si121", "isotope": "Si-29", "isotropic": -32.9, "principal_values": [-38.5, -30.4, -29.7]}, {"atom": "C140", "isotope": "C-13", "isotropic": 26.4, "principal_values": [21.7, 22.0, 35.6]}], "localised_orbitals": [{"eV": 1.45, "spin": "up", "filling": 1.0, "share_on_the_near_atoms": 0.48, "largest_shares": {"Si139": 0.3, "C159": 0.21}}, {"eV": 3.77, "spin": "down", "filling": 0.0, "share_on_the_near_atoms": 0.61, "largest_shares": {"Si139": 0.38}}], "included_correction_for_periodic_images_eV": 0.1, "near_atoms_angstrom": {"Si139": [0.07, 0.65, -1.51], "O249": [1.68, -1.71, 0.83], "C136": [-1.51, -0.02, -2.3], "Si173": [0.49, -2.7, 0.38], "C130": [1.61, 0.0, -2.39], "O231": [-0.7, -2.42, 1.44], "C140": [0.06, 2.53, -1.47], "O226": [0.3, 1.38, 2.56], "C138": [0.06, -2.59, -1.45], "O251": [-1.41, 2.73, 1.01], "Si135": [-1.52, -1.91, -2.23], "O209": [-3.29, 0.37, 0.17], "O257": [1.78, 2.68, 0.92], "O215": [3.4, -0.11, -0.1], "Si129": [1.57, -1.9, -2.4], "Si151": [-3.06, 0.67, -1.45], "Si169": [3.13, -1.7, 0.11], "O200": [1.18, -4.23, 0.53], "O230": [4.22, -2.57, 0.93], "C155": [1.52, -4.98, -0.7], "Si157": [-4.57, 3.25, -0.7], "Si149": [-3.08, -4.5, -1.6], "Si192": [-5.18, -2.71, 0.28], "Si180": [4.81, -4.12, 0.83], "O211": [4.07, -4.88, 2.04], "C159": [-4.58, 4.99, -0.88], "C156": [4.64, -5.0, -0.76], "O225": [-5.92, -3.96, 1.09], "Si142": [-6.07, -4.46, -1.63]}}, "change of HSE06's formation energy in a cell of twice the area, eV": 0.06, "higher_forms_without_the_electronic_search": {"r²SCAN": [{"eV_higher": 3.14, "net_spin_moment_mu_B": 1, "new_bonds_angstrom": {"Si137–Si173": 2.38}}]}}, {"charge": "−2", "formation_energy_eV": {"HSE06": 11.26, "HISS": 12.4, "r²SCAN": 10.41}, "in_HSE06": {"net_spin_moment_mu_B": 0, "atoms": [{"atom": "Si173", "bonds_angstrom": {"O249": 1.614, "O231": 1.628, "O200": 1.69, "C138": 1.873}, "bond_angles_degrees": [101.6, 103.0, 104.7, 112.3, 116.7, 117.6], "iao_charge": 1.61, "iao_charge_in_the_clean_stack": 1.66}, {"atom": "Si139", "bonds_angstrom": {"C140": 1.982, "C136": 1.994, "C130": 2.006}, "bond_angles_degrees": [102.6, 102.7, 103.1], "iao_charge": 0.27, "iao_charge_in_the_clean_stack": 1.28}, {"atom": "C159", "bonds_angstrom": {"Si157": 1.762, "Si149": 1.769, "Si142": 1.784}, "bond_angles_degrees": [111.2, 112.8, 114.8], "iao_charge": -1.23, "iao_charge_in_the_clean_stack": -0.61}, {"atom": "O225", "bonds_angstrom": {"Si180": 1.614, "Si192": 1.668}, "bond_angles_degrees": [114.9], "iao_charge": -0.91, "iao_charge_in_the_clean_stack": -0.65}, {"atom": "Si180", "bonds_angstrom": {"O225": 1.614, "O211": 1.617, "O230": 1.663, "C156": 1.814}, "bond_angles_degrees": [103.3, 103.7, 107.0, 111.6, 113.0, 118.0], "iao_charge": 1.63, "iao_charge_in_the_clean_stack": 1.63}, {"atom": "O200", "bonds_angstrom": {"C155": 1.472, "Si173": 1.69}, "bond_angles_degrees": [119.0], "iao_charge": -0.68, "iao_charge_in_the_clean_stack": -0.66}], "distances_across_the_defect_angstrom": {"Si173–Si139": 3.65}, "new_bonds_angstrom": {"Si173–O200": 1.69, "Si180–O225": 1.61}, "broken_bonds_angstrom": {"C159–O225": 2.63, "Si180–O200": 3.66}, "largest_move_of_a_host_atom_angstrom": {"within 5 Å": 1.13, "beyond": 1.18}, "localised_orbitals": [{"eV": 2.82, "spin": "both", "filling": 1.0, "share_on_the_near_atoms": 0.83, "largest_shares": {"Si139": 0.53}}], "included_correction_for_periodic_images_eV": 0.41, "near_atoms_angstrom": {"Si139": [0.07, 0.56, -1.24], "O249": [1.72, -1.75, 0.88], "Si173": [0.5, -2.68, 0.37], "C136": [-1.52, -0.01, -2.3], "C130": [1.61, 0.0, -2.4], "O231": [-0.7, -2.42, 1.44], "C140": [0.06, 2.53, -1.47], "O226": [0.3, 1.39, 2.58], "C138": [0.07, -2.59, -1.45], "O251": [-1.42, 2.76, 1.02], "Si135": [-1.52, -1.89, -2.22], "O209": [-3.3, 0.37, 0.16], "O257": [1.78, 2.72, 0.93], "O215": [3.41, -0.12, -0.1], "Si129": [1.57, -1.88, -2.4], "Si151": [-3.05, 0.67, -1.46], "Si169": [3.14, -1.71, 0.11], "O200": [1.17, -4.23, 0.52], "O230": [4.24, -2.57, 0.92], "C155": [1.52, -4.98, -0.7], "Si157": [-4.57, 3.25, -0.7], "Si149": [-3.08, -4.49, -1.6], "Si192": [-5.17, -2.74, 0.27], "Si180": [4.82, -4.13, 0.82], "O211": [4.06, -4.88, 2.04], "C159": [-4.58, 5.0, -0.87], "C156": [4.64, -5.0, -0.76], "O225": [-5.91, -3.97, 1.11], "Si142": [-6.07, -4.46, -1.64]}}, "change of HSE06's formation energy in a cell of twice the area, eV": 0.06, "higher_forms_without_the_electronic_search": {"r²SCAN": [{"eV_higher": 3.32, "net_spin_moment_mu_B": 0, "new_bonds_angstrom": {"Si137–Si173": 2.37}}]}}], "to_add_to_HSE06's_formation_energies_eV": {"with O from amorphous SiO₂ that is in equilibrium with the element Si": -4.29}, "agreement_of_the_functionals": {"formation_energies_of_one_sign": "5 of 5"}, "run_times": ["r²SCAN relaxation in our DFT code, 21 runs (264 to 265 atoms): 40 to 561 s each on 16 vCPUs (AMD EPYC, Intel Xeon, Intel Xeon 6975P-C).", "search of the defect's forms with the learned potential PET-MAD, 2 runs (264 atoms): 348 to 542 s each on 16 vCPUs (AMD EPYC).", "r²SCAN single point with a search for lower states in our DFT code, 6 runs (264 to 265 atoms): 86 to 171 s each on 16 vCPUs (AMD EPYC, Intel Xeon).", "r²SCAN rough single points on the proposed forms in our DFT code, 3 runs (264 atoms): 60 to 95 s each on 16 vCPUs (AMD EPYC, AMD EPYC 9755, Intel Xeon).", "relaxations with a learned potential, and not DFT, 8 runs (264 atoms): 7 to 13 s each on one shared H100.", "HSE06 relaxation in our DFT code, 6 runs (264 to 265 atoms): 192 to 971 s each on 16 vCPUs (AMD EPYC, Intel Xeon).", "HSE06 single point with a search for lower states in our DFT code (265 atoms): 29 s on one H200.", "HSE06 single point with a search for lower states in our DFT code, 9 runs (264 atoms): 398 to 1,462 s each on 32 vCPUs (AMD EPYC, Intel Xeon).", "HISS single point with a search for lower states in our DFT code, 5 runs (264 atoms): 612 to 1,470 s each on 32 vCPUs (AMD EPYC, Intel Xeon).", "HISS single point with a search for lower states in our DFT code (265 atoms): 60 s on one H100.", "TASK single point with a search for lower states in our DFT code, 6 runs (264 to 265 atoms): 78 to 314 s each on 16 vCPUs (AMD EPYC, Intel Xeon).", "HSE06 relaxation in our DFT code, 3 runs (529 to 530 atoms): 26 to 55 s each on one H100.", "HSE06 relaxation in our DFT code, 3 runs (529 atoms): 497 to 608 s each on 32 vCPUs (AMD EPYC)."]}